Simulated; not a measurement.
{"formula": "RaSrCo2O6", "space_group": "Amm2", "property": "orbital make-up of the electronic states", "method": {"name": "r²SCAN+U (U = 2.3 eV on Co), with Löwdin's projections of the states", "program": "our DFT code", "known_error": "In our tests on eleven compounds of Cr to Ni, VASP's U, which acts on other orbitals than our DFT code's, gave the d states 1 to 9 points more of the valence edge, in one made the lowest empty state another band's, and moved the d states' centre up by up to 0.4 eV and the anion's p down by up to 0.6 in the five where those were compared, while another choice of orbitals often changes a share by 10 to 60% of itself."}, "notes": ["Our DFT code projects the states on free atoms' orbitals, made orthogonal by Löwdin's method, and our own script averages over energy, so counts and shares are approximate.", "A shell's centre is the mean energy of the middle 80% of its filled states, over all its element's atoms, and its marks are the means around their 10% and 90% points. Its count includes its share of the bonds, so a formally empty shell has one too.", "What a shell has below the lowest energy that is counted, as in the 2s bands of N, O and F, is left out, so its count can be short.", "Energies are from the valence-band top, and states are counted down to −12 eV. A shell may have gaps between its marks, so its centre is a mean and needn't be a level. Weight in a distant band can pull a mark far out, and the centre too.", "The U lowers the filled states of the shell that it acts on and raises the empty ones, so these figures depend on its size.", "The shares of the highest filled and the lowest empty state are means over any states that are degenerate with them. Those within 0.3 eV can differ, since a flatter band nearby can outweigh that state.", "The rest of the states lies in shells that aren't named, such as most elements' outer s, or in no orbital, as between the atoms. Most metals' empty p shells aren't projected on, so their neighbours' counts and shares take in part of that weight.", "The empty d shells of Ra and Sr are projected on for the shares, and not for the counts.", "The d shells of Ra and Sr are wide enough to take in part of the neighbours' states, so their weight in the filled states can be too high.", "The values leave out spin–orbit coupling.", "The remaining notes are on the crystal's structure and ground state.", "Nearly all the compounds of Ra from which the hull is built are copies of like elements' compounds, so a missing competing phase is likelier than usual.", "In our tests on oxides, the gap in r²SCAN with a U missed measured ones by 0.5 eV on average, and was about as often too wide as too narrow.", "r²SCAN+U can choose the wrong magnetic order, or give one to a crystal that really has none.", "With a U, an order of the d orbitals can distort a crystal far more than it really does."], "caution": "The crystal's structure or ground state is in some doubt; see the notes after the results.", "values": {"filled_shells": {"Co 3d": {"electrons_per_atom": 6.9, "centre_eV": -3.79, "lower_mark_eV": -6.0, "upper_mark_eV": -1.1}, "O 2p": {"electrons_per_atom": 5.0, "centre_eV": -2.69, "lower_mark_eV": -5.3, "upper_mark_eV": -0.8}}, "shares_within_0.3_eV_of_the_valence_band_top_percent": {"O 2p": 65, "Co 3d": 29, "Ra 6d": 1, "Sr 4d": 1, "the rest": 4}, "shares_within_0.3_eV_of_the_conduction_band_bottom_percent": {"Co 3d": 80, "O 2p": 18, "Ra 6d": 1, "Sr 4d": 1, "the rest": 1}, "shares_of_the_highest_filled_state_percent": {"O 2p": 67, "Co 3d": 26, "Sr 4d": 1, "the rest": 6}, "shares_of_the_lowest_empty_state_percent": {"Co 3d": 79, "O 2p": 18, "Ra 6d": 1, "the rest": 1}}, "structure": {"cell": {"a": 4.752, "b": 5.643, "c": 9.755}, "sites": [["Ra", "2a", 0, 0, 0], ["Sr", "2b", 0.5, 0, 0.3338], ["Co", "4c", 0.2494, 0, 0.6657], ["O", "2a", 0, 0, 0.5147], ["O", "2b", 0.5, 0, 0.8149], ["O", "4d", 0, 0.2217, 0.7406], ["O", "4e", 0.5, 0.2209, 0.5919]], "relaxed_in": "r²SCAN+U (U = 2.3 eV on Co)", "starting_structure": "a guess, made by putting other elements into another crystal's structure, with its cell estimated from like compounds, by learned potentials and a fit to DFT's volumes"}, "ground_state": {"method": "r²SCAN+U", "program": "our DFT code", "energy_above_hull_meV_per_atom": 38, "magnetic_order": "antiferromagnetic", "kind_of_order_is_decided_in_this_method": false}, "notes_on_the_results": {"notes": ["The remaining notes are on the crystal's structure and ground state.", "The crystal's structure is within 0.1 Å of space group P-6m2.", "The crystal's relaxation began in space group P-6m2 with 10 atoms in the primitive cell, and didn't keep that symmetry.", "The magnetic order is undecided, since the lowest states are too close to rank with confidence.", "The gap depends on the order: in r²SCAN+U and on the same k-points, another state, with a net moment of 2.0 μB per formula unit, has a gap that is 0.10 eV narrower.", "The electrons with a U may settle in several states, and this is the lowest that a search found in this cell."]}, "run_times": {"this_property": ["Our DFT code, r²SCAN+U single point with density of states, 2 runs (20 atoms, 90 k-points, 720-point k-mesh for the density of states, spin-polarised): 4.8 to 5.0 min each on 16 vCPUs (Intel Xeon).", "Of these, the runs added for the analysis of the shells (methods run: r²SCAN+U) used 76 vCPU-minutes.", "Of these, the runs added for the analysis of the band edges (methods run: r²SCAN+U) used 80 vCPU-minutes.", "A calculation may also rest on runs that weren't added for it."]}}